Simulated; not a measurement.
{"formula": "Zr5MnZn4", "space_group": "P4/mmm", "property": "Bader charges", "method": {"name": "r²SCAN, with Bader's analysis of the density", "program": "our DFT code", "known_error": "In our tests on over 100 crystals, our DFT code's and VASP's mean charges of an element differed by 0.01 e in the median, and by about 0.3 e at most, in perchlorates, where our DFT code's match a calculation with all the electrons."}, "notes": ["A Bader charge is not an oxidation state: in a salt it's usually smaller, and in an alloy it also counts how the atoms share the space.", "Our own script averages the atoms' charges, and gives any maximum of the density on a bond between two like atoms of a non-metal or metalloid to those atoms.", "Electrons between the atoms, as in an electride, count as an atom's unless the density has a maximum there.", "The remaining notes are on the crystal's structure and ground state.", "r²SCAN can give a metal moments that are too large, or that the real one lacks, and can choose the wrong order."], "caution": "The crystal's structure or ground state is in some doubt; see the notes after the results.", "structure": {"cell": {"a": 3.316, "c": 16.786}, "sites": [["Zr", "1a", 0, 0, 0], ["Zr", "2g", 0, 0, 0.1988], ["Zr", "2g", 0, 0, 0.3993], ["Mn", "1d", 0.5, 0.5, 0.5], ["Zn", "2h", 0.5, 0.5, 0.0991], ["Zn", "2h", 0.5, 0.5, 0.2978]], "relaxed_in": "r²SCAN", "starting_structure": "a calculated one from the Alexandria database"}, "values": {"mean_charges_e": {"Zr": 1.09, "Mn": -1.0, "Zn": -1.11}, "mean_basin_volumes_Å3": {"Zr": 16.9, "Mn": 20.2, "Zn": 20.0}}, "ground_state": {"method": "r²SCAN", "program": "our DFT code", "energy_above_hull_meV_per_atom": 31, "magnetic_order": "antiferromagnetic", "kind_of_order_is_decided_in_this_method": false}, "notes_on_the_results": {"notes": ["The remaining notes are on the crystal's structure and ground state.", "The magnetic order is undecided, since the lowest states are too close to rank with confidence."]}, "run_times": {"this_property": ["Our DFT code, r²SCAN single point with Bader charges (40 atoms, 242 k-points, spin-polarised): 4.8 min on 16 vCPUs (AMD EPYC)."]}}